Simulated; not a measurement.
{"formula": "La2Cu4GaGe3", "space_group": "P-4m2", "property": "Bader charges", "method": {"name": "r²SCAN, with Bader's analysis of the density", "program": "our DFT code", "known_error": "In our tests on over 100 crystals, our DFT code's and VASP's mean charges of an element differed by 0.01 e in the median, and by about 0.3 e at most, in perchlorates, where our DFT code's match a calculation with all the electrons."}, "notes": ["Sites are numbered by element in the order of the structure's list, and are given only where an element's atoms differ by 0.05 e or more.", "A Bader charge is not an oxidation state: in a salt it's usually smaller, and in an alloy it also counts how the atoms share the space.", "Our own script averages the atoms' charges, and gives any maximum of the density on a bond between two like atoms of a non-metal or metalloid to those atoms.", "Electrons between the atoms, as in an electride, count as an atom's unless the density has a maximum there."], "structure": {"cell": {"a": 4.223, "c": 10.114}, "sites": [["La", "2g", 0, 0.5, 0.245], ["Cu", "1a", 0, 0, 0], ["Cu", "1b", 0.5, 0.5, 0], ["Cu", "2g", 0, 0.5, 0.6297], ["Ga", "1c", 0.5, 0.5, 0.5], ["Ge", "1d", 0, 0, 0.5], ["Ge", "2g", 0, 0.5, 0.8714]], "relaxed_in": "r²SCAN", "starting_structure": "a calculated one from the Alexandria database"}, "values": {"mean_charges_e": {"La": 1.53, "Cu": -0.31, "Ga": -0.08, "Ge": -0.58}, "charges_of_unlike_sites_e": {"Cu1": -0.2, "Cu2": -0.19, "Cu3": -0.43, "Ge1": -0.45, "Ge2": -0.65}, "mean_basin_volumes_Å3": {"La": 21.4, "Cu": 15.1, "Ga": 17.2, "Ge": 20.0}}, "ground_state": {"method": "r²SCAN", "program": "our DFT code", "energy_above_hull_meV_per_atom": 13, "magnetic_order": "none"}, "run_times": {"this_property": ["Our DFT code, r²SCAN single point with Bader charges (10 atoms, 486 k-points): 69 s on 4 vCPUs (AMD EPYC)."]}}